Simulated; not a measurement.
{"formula": "Sb2AsS2", "space_group": "C2/m", "property": "core-level binding energy in X-ray photoemission", "of": {"line": "As 3d5/2"}, "method": {"name": "HSE06 without the valence electrons' spin–orbit coupling, with a core electron taken out of one atom in a supercell of 50 atoms, and the valence electrons relaxed (ΔSCF)", "program": "dft", "known_error": "In our tests without moments, this calculation in HSE06 put 15 measured lines of elements past Ti too low by 0.4 to 2.8 eV, so only differences between one element's crystals should be set against measurements."}, "notes": ["The hole leaves the supercell charged. The DFT code adds 0.13 eV for its periodic images, with the electrons' permittivity of 12.5 to 16.1 that it gives in r²SCAN.", "Counted from the valence band's top, an energy tells as much of that top as of the atom's charge, and a spectrum that is counted from the Fermi level would lie higher.", "If the valence band's top is mainly of the p states of Sb, spin–orbit coupling would raise it, and the energy with it, by tenths of an eV.", "The energies are the calculation's own, with no measured line to set their scale. In the supercell, the DFT code's search for a lower state of the electrons was off. Satellites, vibrations and surfaces are left out."], "caution": "The crystal's structure or ground state is in some doubt; see the notes after the results.", "structure": {"cell": {"a": 10.886, "b": 3.95, "c": 12.748, "beta": 116.45}, "sites": [["Sb", "4i", 0.0499, 0, 0.3301], ["Sb", "4i", 0.1909, 0, 0.1011], ["As", "4i", 0.3949, 0, 0.5117], ["S", "4i", 0.2037, 0, 0.737], ["S", "4i", 0.3996, 0, 0.0748]], "relaxed_in": "r²SCAN+rVV10", "starting_structure": "a measured one from the Crystallography Open Database"}, "values": {"binding_energy_from_the_valence_band_top_eV": 40.53, "counted_from": "the valence band's top"}, "ground_state": {"method": "r²SCAN+rVV10", "program": "dft", "energy_above_hull_meV_per_atom": 0, "magnetic_order": "none"}, "notes_on_the_results": {"notes": ["The same calculation in plain r²SCAN gives 41.52 eV. Part of that difference is the core's own, and alike in all of the element's crystals.", "The remaining notes are on the crystal's structure and ground state.", "In r²SCAN+rVV10, a gap as narrow as this crystal's is often half the real one, or less."]}, "run_times": {"this_property": ["HSE06 single point (10 atoms, 40 k-points): 15 s on 16 vCPUs (AMD EPYC).", "r²SCAN DFPT permittivity and Born charges with their ground state (10 atoms, 144 k-points, 144-point k-mesh for the density and further k-points of its own for the field's response): 79 s on 16 vCPUs (AMD EPYC).", "pydefect, image-charge correction: 2 s on 4 vCPUs (Intel Xeon).", "HSE06 ΔSCF core-level binding energy from a ground state and a spin-polarised core-hole run (50 atoms, 8 k-points): 35 min on 32 vCPUs (Intel Xeon).", "r²SCAN+rVV10 single point (10 atoms, 40 k-points): 8 s on 4 vCPUs (AMD EPYC).", "r²SCAN single point (10 atoms, 40 k-points): 6 s on 4 vCPUs (AMD EPYC).", "r²SCAN ΔSCF core-level binding energy from a ground state and a spin-polarised core-hole run (50 atoms, 8 k-points): 1.7 min on 16 vCPUs (AMD EPYC).", "Together these used 19 vCPU-hours."]}}